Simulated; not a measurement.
{"formula": "Nb2Ir2GaSb", "space_group": "I-42d", "property": "point defect", "of": {"defect": "C on Sb's site"}, "method": {"name": "r²SCAN supercell at one k-point, searched from several starting structures in PBEsol, corrected for its size, and set against HSE06's band edges", "program": "VASP 6.6.1, with our DFT code for the band edges and the permittivity, and pydefect 0.10.1 for the correction", "known_error": "Twenty-four acceptors' levels were 0.26 eV from measured ones on average, and mostly too deep; formation energies were 0.5 eV off for Schottky and Frenkel pairs, nearly all in halides, and a like calculation of neutral oxygen vacancies was 0.8 eV off."}, "notes": ["This method can miss carriers that trap themselves on low-spin Co in its oxides, so it may miss one on Ir here, and a shallow level may in truth be deep.", "Only the nearest neighbours are listed, so longer bonds may be left out.", "The remaining notes are on the crystal's structure and ground state.", "In an intermetallic compound, boride, carbide or silicide of a transition metal, the gap in r²SCAN can be too wide as well as too narrow."], "caution": "Some of these results are doubtful; see the notes after them.", "structure": {"cell": {"a": 6.107, "c": 12.198}, "sites": [["Nb", "8c", 0, 0, 0.2445], ["Ir", "8d", 0.2458, 0.25, 0.125], ["Ga", "4a", 0, 0, 0], ["Sb", "4b", 0, 0, 0.5]], "relaxed_in": "r²SCAN", "starting_structure": "a calculated one from the Open Quantum Materials Database"}, "values": {"host_band_gap_eV": 0.97, "stable_charges": [0, -1], "transition_levels": [{"charges": "0/-1", "above_valence_band_eV": 0.01, "below_conduction_band_eV": 0.97, "kind": "shallow acceptor"}], "formation_energy_with_fermi_level_at_valence_band_top_eV": {"+1": 5.83, "0": 5.75, "-1": 5.76}, "formation_energy_with_fermi_level_in_mid_gap_eV": 5.27, "growth_for_these_energies": {"favours_the_defect": "most", "chemical_potentials_from_elements_at_0_K_eV": {"C": -0.55, "Sb": -0.74}, "in_equilibrium_with": ["solid NbIrGa from OQMD", "solid Nb₆C₅ from the Materials Project", "solid Ir₃Ga₅ from the Materials Project", "solid NbIr₃ from the Materials Project"]}}, "ground_state": {"method": "r²SCAN", "program": "our DFT code", "energy_above_hull_meV_per_atom": 0, "magnetic_order": "none"}, "notes_on_the_results": {"notes": ["Charges from +1 to −1 were calculated, in a supercell of 60 atoms whose images lie 11.4 Å apart. There, at one mean-value k-point, away from Γ, VASP relaxed nine defect structures with PBEsol, and then, with r²SCAN, the best at each charge that the defect held. A relaxation stops, often at its first step in the second functional, once it is predicted to gain under 4 meV more in the first or 8 meV in the second, and that gain is counted. One that runs out of steps may have up to 50 meV left. The size correction (after Kumagai and Oba) uses a static permittivity of 28, from our DFT code's perturbation theory with r²SCAN. That functional gives this crystal a direct gap of only 0.55 eV, so the permittivity is a rough one, from a coarse k-mesh that avoids the points of high symmetry.", "Aligned by the mean electrostatic potential, HSE06's valence-band top lies 0.26 eV below r²SCAN's, and its conduction-band bottom 0.17 eV above r²SCAN's, whose gap is 0.54 eV with the supercell's settings. These values leave out spin–orbit coupling, which narrows the ground state's gap by 0.02 eV. Unless it is said below, a deep level stays put while those edges move, so its depth changes by that edge's shift.", "The level (0/−1) is shallow: no deeper state of its hole was found by a search that began in PBEsol, and a hydrogen-like model with a calculated band mass of 0.47 free-electron masses binds it by under 0.01 eV. No positive state was found to be stable in the gap (though the crossing (+1/−1) lies only 0.04 eV inside the valence band).", "At a charge of −1, it has 4 Ir at 2.52 to 2.57 Å and 6 Nb at 2.93 to 3.05 Å, where Sb had 4 Ir at 2.66 Å and 6 Nb at 3.05 to 3.12 Å.", "At a charge of +1 it or the atoms near it can rearrange, but the best such structure that was found misses being stable by 0.08 eV where it comes nearest: it has 3 Ir at 2.09 to 2.74 Å and 3 Nb at 2.53 to 2.77 Å, where Sb had 4 Ir at 2.66 Å and 6 Nb at 3.05 to 3.12 Å (of which 3 Nb are now 3.39 to 3.74 Å away and 1 Ir is now 3.42 Å away), and lies 0.8 Å off the site."]}, "run_times": {"this_property": ["Our DFT code, r²SCAN single point (12 atoms, 36 k-points): 15 s on 4 vCPUs (Intel Xeon).", "Our DFT code, HSE06 single point with band energies (12 atoms, 75 k-points, bands at 4 k-points): 89 s on 16 vCPUs (AMD EPYC).", "Our DFT code, r²SCAN single point with band energies (12 atoms, 75 k-points, bands at 4 k-points): 15 s on 4 vCPUs (Intel Xeon).", "Our DFT code, r²SCAN DFPT permittivity and Born charges with their ground state (12 atoms, 32 k-points): 17 min on 4 vCPUs (Intel Xeon).", "Our DFT code, r²SCAN DFPT Γ-point phonons with their ground state (12 atoms, 32 k-points): 15 min on 16 vCPUs (Intel Xeon).", "pydefect, finite-size charge corrections, 8 runs: 2 s each on 4 vCPUs (AMD EPYC), summing to 16 s.", "Its runs, timed or not, include those on the perfect crystal, and any on an element, but not those behind its hull of competing phases."]}}